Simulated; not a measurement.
{"formula": "RbLiZn2O3", "space_group": "P4_2/mnm", "property": "spin–orbit splittings at the band edges", "method": {"name": "r²SCAN with spin–orbit coupling", "program": "dft", "known_error": "In our tests on 11 semiconductors with no atom heavier than tellurium, r²SCAN's split-off energies were typically 5% under the measured ones (in Carrier and Wei, arXiv:cond-mat/0403409), while its gaps are usually too narrow, and its spin splittings have had only one test against measurement (Sakano et al., arXiv:1205.3005)."}, "notes": ["The bands, and so the gap, were made self-consistent with spin–orbit coupling, with no atom moved.", "The crystal has an inversion, which with time reversal keeps every level twofold, so no band's spins are split.", "The remaining notes are on the crystal's structure and ground state.", "The gap in r²SCAN is typically 20 to 30% too narrow, by our tests."], "structure": {"cell": {"a": 10.308, "c": 3.419}, "sites": [["Rb", "4f", 0.1095, 0.1095, 0], ["Li", "4g", 0.2015, 0.7985, 0], ["Zn", "8i", 0.1718, 0.4271, 0], ["O", "4f", 0.3583, 0.3583, 0], ["O", "8i", 0.1545, 0.6143, 0]], "relaxed_in": "r²SCAN", "starting_structure": "a measured one from the Crystallography Open Database"}, "values": {"r²SCAN_gap_without_the_coupling_eV": 2.53, "r²SCAN_gap_with_the_coupling_eV": 2.53, "valence_top_at": "Γ", "conduction_bottom_at": "Γ", "valence_spin_splitting_meV": 0, "valence_spin_splitting_coefficient_α_eV_Å": 0, "conduction_spin_splitting_meV": 0, "conduction_spin_splitting_coefficient_α_eV_Å": 0}, "ground_state": {"method": "r²SCAN", "program": "dft", "energy_above_hull_meV_per_atom": 0, "magnetic_order": "none"}, "notes_on_the_results": {"notes": ["Without the coupling, neither edge is a threefold level that lies clear of the other bands, so no split-off energy is given."]}, "run_times": {"this_property": ["r²SCAN+SOC single point with band energies (28 atoms, 32 k-points, with a search for the band edges over many further k-points): 26 s on 16 vCPUs (AMD EPYC)."]}}